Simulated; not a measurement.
{"formula": "BaZnCrF7", "space_group": "P2_1/c", "property": "electric field gradients and quadrupole couplings", "method": {"name": "r²SCAN+U (U = 1 eV on Cr)", "program": "dft", "known_error": "In our tests on 74 crystals, none a known magnet or with a U, 83 quadrupole couplings lay typically 10% from the measured ones, but small ones can be far off, and in four salts with nearly degenerate d orbitals Fe's Mössbauer splittings were mostly 1.6 to 3 times too large."}, "notes": ["The gradients are for atoms at rest. Vzz is the tensor's principal value of largest size. A coupling is the size of eQVzz/h, for the isotope's tabulated quadrupole moment Q (Stone, IAEA, INDC(NDS)-0833, 2021). A site's number counts its element's sites in the structure's order.", "The gradients are those of the magnetic state, whose order, uneven filling of the orbitals or slight distortion can give a site a gradient or an asymmetry that the structure's symmetry forbids. Where it makes a site's atoms differ, the largest is given. An NQR line leaves out the hyperfine field of that order, which would split it.", "The remaining notes are on the crystal's structure and ground state.", "In our tests on five chlorides and bromides, the gap in r²SCAN with a U was up to 1.5 eV too narrow. We have tested no fluoride, whose gap may be several eV too narrow.", "r²SCAN+U can choose the wrong magnetic order, or give one to a crystal that really has none."], "caution": "Some of these results are doubtful; see the notes after them.", "structure": {"cell": {"a": 5.556, "b": 9.862, "c": 9.541, "beta": 93}, "sites": [["Ba", "4e", 0.2412, 0.1804, 0.0014], ["Zn", "4e", 0.1947, 0.6016, 0.8113], ["Cr", "4e", 0.305, 0.6132, 0.1869], ["F", "4e", 0.0228, 0.7058, 0.248], ["F", "4e", 0.1138, 0.5439, 0.6241], ["F", "4e", 0.1386, 0.0489, 0.6291], ["F", "4e", 0.2395, 0.692, 0.0019], ["F", "4e", 0.3868, 0.5424, 0.3653], ["F", "4e", 0.3924, 0.0548, 0.3778], ["F", "4e", 0.4753, 0.7235, 0.7462]], "relaxed_in": "r²SCAN+U (U = 1 eV on Cr)", "starting_structure": "a calculated one from the Materials Project"}, "values": {"sites": {"Ba": {"Vzz_1e21_V_per_m2": 4.82, "asymmetry": 0.97, "isotope": "137Ba", "quadrupole_coupling_size_MHz": 27.5, "highest_NQR_line_MHz": 15.7}, "Zn": {"Vzz_1e21_V_per_m2": -4.53, "asymmetry": 0.17, "Vzz_axis": "towards a neighbouring F", "isotope": "67Zn", "quadrupole_coupling_size_MHz": 13.4, "highest_NQR_line_MHz": 3.98}, "Cr": {"Vzz_1e21_V_per_m2": -1.18, "asymmetry": 0.18, "isotope": "53Cr", "quadrupole_coupling_size_MHz": 4.29, "highest_NQR_line_MHz": 2.16}, "F1": {"Vzz_1e21_V_per_m2": 6.66, "asymmetry": 0.54}, "F2": {"Vzz_1e21_V_per_m2": 6.84, "asymmetry": 0.48}, "F3": {"Vzz_1e21_V_per_m2": 8.97, "asymmetry": 0.64}, "F4": {"Vzz_1e21_V_per_m2": 8.58, "asymmetry": 0.12}, "F5": {"Vzz_1e21_V_per_m2": 8.82, "asymmetry": 0.31}, "F6": {"Vzz_1e21_V_per_m2": 9.17, "asymmetry": 0.72}, "F7": {"Vzz_1e21_V_per_m2": 5.69, "asymmetry": 0.93}}}, "ground_state": {"method": "r²SCAN+U", "program": "dft", "energy_above_hull_meV_per_atom": 1, "magnetic_order": "ferromagnetic", "kind_of_order_is_decided_in_this_method": false}, "notes_on_the_results": {"notes": ["Where the asymmetry is near 1, Vzz's sign and axis say little.", "The remaining notes are on the crystal's structure and ground state.", "The magnetic order is undecided, since the lowest states are too close to rank with confidence.", "The gap depends on the order: in r²SCAN+U and on the same k-points, another state, with opposed spins and no net moment, has a gap that is 0.06 eV wider."]}, "run_times": {"this_property": ["r²SCAN+U single point with electric field gradients (40 atoms, 84 k-points, spin-polarised): 69 s on 16 vCPUs (AMD EPYC)."]}}